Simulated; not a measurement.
{"formula": "Y2HfCu4Ge4", "space_group": "Immm", "property": "Bader charges", "method": {"name": "r²SCAN, with Bader's analysis of the density", "program": "our DFT code", "known_error": "In our tests on over 100 crystals, our DFT code's and VASP's mean charges of an element differed by 0.01 e in the median, and by about 0.3 e at most, in perchlorates, where our DFT code's match a calculation with all the electrons."}, "notes": ["Sites are numbered by element in the order of the structure's list, and are given only where an element's atoms differ by 0.05 e or more.", "A Bader charge is not an oxidation state: in a salt it's usually smaller, and in an alloy it also counts how the atoms share the space.", "Our own script averages the atoms' charges, and gives any maximum of the density on a bond between two like atoms of a non-metal or metalloid to those atoms.", "Electrons between the atoms, as in an electride, count as an atom's unless the density has a maximum there.", "The values leave out spin–orbit coupling."], "values": {"mean_charges_e": {"Y": 1.65, "Hf": 1.57, "Cu": -0.24, "Ge": -0.97}, "charges_of_unlike_sites_e": {"Ge1": -1.17, "Ge2": -0.77}, "mean_basin_volumes_Å3": {"Y": 14.6, "Hf": 15.9, "Cu": 13.9, "Ge": 20.8}}, "structure": {"cell": {"a": 4.159, "b": 6.495, "c": 13.62}, "sites": [["Y", "4i", 0, 0, 0.3707], ["Hf", "2b", 0, 0.5, 0.5], ["Cu", "8l", 0, 0.1896, 0.17], ["Ge", "4g", 0, 0.2947, 0], ["Ge", "4j", 0.5, 0, 0.2122]], "relaxed_in": "r²SCAN", "starting_structure": "a calculated one, made by putting other elements into a structure from the Materials Project or the Crystallography Open Database and relaxing it with the learned potential PET-OMat"}, "ground_state": {"method": "r²SCAN", "program": "our DFT code", "energy_above_hull_meV_per_atom": 34, "magnetic_order": "none"}, "run_times": {"this_property": ["Our DFT code, r²SCAN single point with Bader charges (11 atoms, 480 k-points): 42 s on 4 vCPUs (AMD EPYC)."]}}